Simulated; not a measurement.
{"formula": "CeCu2Cl6", "space_group": "R3", "property": "spin–orbit splittings at the band edges", "method": {"name": "r²SCAN with spin–orbit coupling", "program": "dft", "known_error": "In our tests on 11 semiconductors with no atom heavier than tellurium, r²SCAN's split-off energies were typically 5% under the measured ones (in Carrier and Wei, arXiv:cond-mat/0403409), while its gaps are usually too narrow, and its spin splittings have had only one test against measurement (Sakano et al., arXiv:1205.3005)."}, "notes": ["The bands, and so the gap, were made self-consistent with spin–orbit coupling, with no atom moved.", "Coordinates of k are in the reciprocal axes of the conventional cell.", "The remaining notes are on the crystal's structure and ground state.", "r²SCAN binds monovalent Cu in halides too weakly against divalent Cu and the metal, by 0.3 to 0.5 eV for each Cu atom in our tests against measurement. So it makes the real CuCl, CuBr and CuI unstable, and halides with less Cu too stable.", "r²SCAN+rVV10 puts Cu's and Ag's filled d levels too high, so such a compound's gap is typically 1 to 2 eV too narrow, and can close."], "values": {"r²SCAN_gap_without_the_coupling_eV": 0.61, "r²SCAN_gap_with_the_coupling_eV": 0.45, "valence_top_at": "near k = (0, 0, 0.67)", "conduction_bottom_at": "near k = (0, 0, 1.2)", "valence_spin_splitting_meV": 30, "conduction_spin_splitting_meV": 2, "conduction_spin_splitting_coefficient_α_eV_Å": "under 0.05"}, "structure": {"cell": {"a": 6.46, "c": 18.313}, "sites": [["Ce", "3a", 0, 0, 0], ["Cu", "3a", 0, 0, 0.2597], ["Cu", "3a", 0, 0, 0.4106], ["Cl", "9b", -0.0117, 0.3302, 0.9159], ["Cl", "9b", 0.0068, 0.6753, 0.7534]], "relaxed_in": "r²SCAN+rVV10", "starting_structure": "a calculated one from the Alexandria database"}, "ground_state": {"method": "r²SCAN+rVV10", "program": "dft", "energy_above_hull_meV_per_atom": 84, "magnetic_order": "none"}, "notes_on_the_results": {"notes": ["Without the coupling, neither edge is a threefold level that lies clear of the other bands, so no split-off energy is given.", "Spins at the valence edge: the band's two branches lie 30 meV apart, with their spins along [0 0 1]. The edge is a valley away from the k-points at which time reversal makes them meet, so it has no linear coefficient. Of such points the band comes nearest to the edge at Γ, 12 meV lower, near which its branches part by 2αk, with α of 0.09 eV Å along [0 0 1] and next to nothing across it.", "Spins at the conduction edge: the band's two branches lie 1.6 meV apart. The edge lies 0.103 Å⁻¹ from the zone-boundary point k = (0, 0, 1.5), where time reversal makes them meet, and under 1 meV lower than the band there. Near that point they have no splitting that is linear in k, or one with a coefficient under 0.05 eV Å. The fit gives about 0.008, which is too small to be resolved here."]}, "run_times": {"this_property": ["r²SCAN single point, 2 runs (9 atoms): 10 s (50 k-points) and 41 s (200 k-points) on 4 vCPUs (Intel Xeon).", "r²SCAN single point with band energies (9 atoms, 100 k-points, bands at 113 k-points): 20 s on 16 vCPUs (Intel Xeon).", "r²SCAN single point with band energies (9 atoms, 100 k-points, bands at 18 k-points): 20 s on 4 vCPUs (Intel Xeon).", "r²SCAN+SOC single point with band energies (9 atoms, 81 k-points, with a search for the band edges over many further k-points): 29 s on 16 vCPUs (Intel Xeon).", "Together these used 18 vCPU-minutes."]}}